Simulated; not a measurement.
{"step": "HCl* → Cl* + H*", "face": "Rh(111)", "about": "Part of a network of reactions for the thermal atomic layer deposition of Rh on itself. The slab was cut from the crystal at rev-vdW-DF2's lattice (a = 3.811 Å), and is 6.6 Å thick, with its lowest 50% of atoms held. In rev-vdW-DF2's tests of this slab with Cl, CO and an adatom, a finer k-mesh than the energies' moved an energy of adsorption by up to 0.01 eV (0.6%), a wider cell (where the site was the same) by 0.04 eV (2.1%), and more held layers by 0.06 eV (3.0%), where the percentages are of those energies' mean size. The clean slab has no moment in rev-vdW-DF2, but r²SCAN+rVV10 has a magnetic state that is 3 meV an atom lower, which isn't used.", "method": "Plane-wave PAW DFT in our DFT code. rev-vdW-DF2 made the structures and vibrations, from starts that learned potentials proposed, and r²SCAN+rVV10, optB88-vdW and RPBE are single points on those structures. optB88-vdW is close kin to rev-vdW-DF2, so their agreement shows little, and RPBE has no dispersion, so it binds large fragments too weakly. A star marks what is adsorbed. Each fragment is alone in its cell on a clean face, where a film that grows is crowded and rough. Energies are electronic, with no zero-point energy unless they say so. The slab is Rh64, with its lowest 32 atoms held, in a cell of 1.01 nm² by 25 Å, with a dipole correction. Its k-mesh is 2×2 shifted for structures and 3×3 shifted for energies, which are extrapolated from a Gaussian smearing of 0.2 eV. Each energy had a search for lower electronic states. rev-vdW-DF2's also tested for a magnet, and the other methods have spin only where it found one. Wavenumbers are with the slab held still, so by the reduced mass the stretch of a bond to one of its atoms is too low, by up to about half where that atom is much the lighter. Reactants and products are each at their lowest found, and apart, from runs that aren't among those timed here. Free molecules and solids were relaxed in rev-vdW-DF2 too, in cells and meshes of their own, and each method has one cutoff for them and the slab. Atoms count as bonded within 1.22 times the sum of their covalent radii plus 0.1 Å, and hollows of different stacking aren't told apart.", "search": "The learned potential PET-MAD began 36 scans and 80 guesses with the bonds half made, and refined the lowest. Another learned potential climbed from 32 copies of the lowest tops. DFT tried 2 of the lowest paths, and a lower one may exist. Moves between sites and conformers are taken to be faster than the step. One calculator jumped between all these structures, which is the likely cause of any warning on its trajectory's energy.", "known_errors": ["Against 15 barriers of small molecules on Ru, Rh, Ir and NiAl, derived from measurements (three are those of functionals that match molecular beams, one of them RPBE), the mean absolute error was 0.41 eV (46% of the mean size) in rev-vdW-DF2, 0.50 (55%) in r²SCAN+rVV10, 0.35 (39%) in optB88-vdW and 0.16 (18%) in RPBE. On average rev-vdW-DF2 put the 7 from the gas 0.56 eV (77%) too low, the 5 splittings on the surface 0.29 eV (31%) too low and the 3 recombinations 0.28 eV (22%) too high. In rev-vdW-DF2, 29 differences between them of over 0.2 eV (0.87 on average) were 58% off, and 86% had the right sign. So rev-vdW-DF2 missed our pass mark (0.2 eV and 25%, with differences under 50% off and 85% right in sign). RPBE met it. Trends between faces are barely tested. No measured case had a halogen, a precursor or a large ligand, or was on Mo or a silicide.", "A random 162 steps were searched again on PET-MAD alone, about three times as hard and from another seed. In rev-vdW-DF2 its top was over 0.1 eV lower (about 14% of a typical barrier) in 24, and that much higher in 11. Only 10 of the lower ones were converged saddles that lead to the products, and those were at most 0.5 eV lower.", "As a test of the program alone, VASP made r²SCAN+rVV10 single points on the same structures for 1099 steps of smaller fragments without spin. Its barriers differed from our DFT code's by a mean 0.004 eV (0.6% of their mean size), and by at most 0.03."], "outcome": "In DFT a rough band between a minimum of the reactants and one of the products showed no saddle above both, so the top is the highest minimum on it.", "top_above_the_reactants_eV": {"rev-vdW-DF2": 0.0, "r²SCAN+rVV10": 0.0, "optB88-vdW": 0.0, "RPBE": 0.0, "range": "0.00 eV, of values near zero (0.00 eV without RPBE)"}, "top_above_the_free_molecule_eV": {"rev-vdW-DF2": -0.32, "r²SCAN+rVV10": -0.44, "optB88-vdW": -0.34, "RPBE": 0.16, "range": "0.60 eV, 190% of their mean size (0.12 eV without RPBE)", "signs": "differ, but only by RPBE's"}, "reaction_energy_eV": {"rev-vdW-DF2": -1.52, "r²SCAN+rVV10": -1.73, "optB88-vdW": -1.43, "RPBE": -1.29, "range": "0.44 eV, 29% of their mean size (0.30 eV without RPBE)", "signs": "agree"}, "rates": {"about": "By transition-state theory, at kT/h over the highest in free energy of the top and the two sides, with no tunnelling, diffusion or count of equivalent paths. Where two fragments meet, a constant is per site, and is to be multiplied by both coverages. The adsorbate's atoms vibrate harmonically on a rigid slab, with imaginary modes and those under 50 cm⁻¹ raised to that, which understates the entropy of what is loosely bound.", "°C": [200, 300, 400], "forward": "In every method its free energy only falls, so it's at the theory's ceiling of kT/h, about 1e13 per s.", "backward": {"rev-vdW-DF2_zero_point_change_to_the_top_eV": 0.01, "rev-vdW-DF2_prefactor_over_the_top_at_300_°C_per_s": "1.2e+15", "log10_rate_constant_per_s": {"rev-vdW-DF2": [-1.4, 1.6, 3.7], "r²SCAN+rVV10": [-3.7, -0.3, 2.1], "optB88-vdW": [-0.5, 2.4, 4.4], "RPBE": [1.1, 3.7, 5.5], "range": [4.8, 4.0, 3.4], "range_without_RPBE": [3.2, 2.7, 2.3]}}, "from_the_gas": {"about": "Of an ideal gas that is trapped at every collision, and then either leaves or takes this step, on 15 sites a nm².", "collisions_per_site_and_s_at_10_Pa": [13000.0, 12000.0, 11000.0], "log10_chance_per_collision": {"rev-vdW-DF2": [0.0, 0.0, 0.0], "r²SCAN+rVV10": [0.0, 0.0, 0.0], "optB88-vdW": [0.0, 0.0, 0.0], "RPBE": [-2.8, -2.3, -1.9], "range": [2.8, 2.3, 1.9], "range_without_RPBE": [0.0, 0.0, 0.0]}}}, "in_rev-vdW-DF2": {"apart": {"HCl*": "Cl to 1 Rh", "Cl*": "Cl to 3 Rh", "H*": "H to 3 Rh"}, "along_the_path": {"before": {"eV_against_the_top_on_the_structures_mesh": 0.0, "parting_Cl1–H2_Å": 1.31, "bonded": "Cl to 1 Rh"}, "top": {"eV_against_the_top_on_the_structures_mesh": 0.0, "parting_Cl1–H2_Å": 1.31, "bonded": "Cl to 1 Rh"}, "after": {"eV_against_the_top_on_the_structures_mesh": -1.53, "parting_Cl1–H2_Å": 3.39, "bonded": "Cl to 3 Rh; H to 3 Rh"}}, "at_the_top": {"bonds_to_the_slab_Å": {"Cl1–Rh(s)": [2.54]}, "own_bonds_Å": {"Cl1–H2": 1.31}, "bader_charge_e": 0.06, "bader_charges_e": {"Cl1": -0.23, "H2": 0.3}, "work_function_eV": {"clean": 5.43, "with_it": 4.98}, "d_band_centre_of_the_bonded_atoms_when_clean_eV": -1.77, "largest_move_of_a_slab_atom_Å": 0.07, "wavenumbers_cm-1": "22 44 54 116 313 2657", "structure_Å": "Cl1 0.00 0.00 2.62; H2 -0.95 -0.89 2.69; Rh(s) 0.07 0.00 0.07"}}, "notes": ["In RPBE the reactant lies above the free molecule at this structure, so that method's rates here mean little.", "No barrier was sought between the gas and its adsorbed state."], "run_times": ["a search for a fragment's poses with the learned potential PET-MAD (66 atoms): 140 s on 16 vCPUs (AMD EPYC).", "a search for a step's saddles with the learned potential PET-MAD (66 atoms): 1,580 s on 16 vCPUs (AMD EPYC).", "rev-vdW-DF2 search for a saddle and its ends in our DFT code, with the learned potential PET-MAD choosing the steps (66 atoms): 769 s on 16 vCPUs (AMD EPYC).", "rev-vdW-DF2 relaxation of a slab in our DFT code (64 atoms): 27 s on 16 vCPUs (AMD EPYC).", "rev-vdW-DF2 single point on a slab in our DFT code, with a search for lower electronic states, 3 runs (64 to 66 atoms): 18 to 252 s each on 16 vCPUs (AMD EPYC).", "r²SCAN+rVV10 single point on a slab in our DFT code, with a search for lower electronic states, 2 runs (64 to 66 atoms): 101 to 143 s each on 16 vCPUs (AMD EPYC).", "optB88-vdW single point on a slab in our DFT code, with a search for lower electronic states, 2 runs (64 to 66 atoms): 40 to 54 s each on 16 vCPUs (AMD EPYC).", "RPBE single point on a slab in our DFT code, with a search for lower electronic states, 2 runs (64 to 66 atoms): 29 to 50 s each on 16 vCPUs (AMD EPYC).", "searches for saddles and their ends with a learned potential, and not DFT (66 atoms): 15 s on one shared H100.", "rev-vdW-DF2 force constants of an adsorbate by finite differences in our DFT code (66 atoms): 143 s on 16 vCPUs (AMD EPYC)."]}